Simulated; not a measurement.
{"formula": "InGaBi2", "space_group": "I-42d", "property": "phonon-limited electrical resistivity", "method": {"name": "An attempt at harmonic phonons and their coupling to the electrons by linear response in r²SCAN, without spin–orbit coupling, and then at the Boltzmann equation, whose result our own script scales to the converged plasma energy", "program": "dft", "known_error": "In our tests, several metals that have been made had an imaginary phonon in PBEsol, and of the 48 that didn't, three had one in r²SCAN."}, "notes": ["In and Ga are ordered here on sites with like surroundings, over which a real sample may mix them at random. The resistivity is the ordered model's. Scattering by disorder is left out, and can far outweigh the phonons', so the disordered alloy's may be many times higher.", "Spin–orbit coupling is left out, which may matter with Bi.", "The second relaxation and the linear response have no dispersion forces."], "caution": "Some of these results are doubtful; see the notes after them.", "values": {"resistivity_300K_microohm_cm": null}, "structure": {"cell": {"a": 6.527, "c": 12.965}, "sites": [["In", "4a", 0, 0, 0], ["Ga", "4b", 0, 0, 0.5], ["Bi", "8d", 0.2719, 0.25, 0.125]], "relaxed_in": "r²SCAN+rVV10", "starting_structure": "a calculated one from the Alexandria database"}, "ground_state": {"method": "r²SCAN+rVV10", "program": "dft", "energy_above_hull_meV_per_atom": 6, "magnetic_order": "none"}, "notes_on_the_results": {"notes": ["No value is given. It is a semimetal or a poor metal, with a plasma energy of 0.4 eV in r²SCAN, whose few carriers depend too much on the functional and the mesh. There were 2 runs, in which the phonons' mesh, the k-points and the Fermi surface's mesh stood for supercells of the following widths. At 13, 39 and 104 Å, some phonons came out imaginary between the calculated wavevectors. At 19, 37 and 111 Å, the plasma energy was too low, and λ was 0.030.", "The run's numbers follow all the same. They may be far off.", "The DFT code relaxed the crystal again in r²SCAN, where its volume is 1.8% larger. Linear response gave its harmonic phonons and their coupling to the electrons, on a mesh that stands for a supercell 19 Å wide. The electrons' smearing of 0.4 eV, with which the phonons were calculated, can hide a weak charge-density wave. For the sums over the Fermi surface, the phonons and their coupling were interpolated onto a much denser mesh.", "By the Boltzmann equation, phonons give a perfect crystal 73.3 μΩ cm at 300 K, as the inverse of its mean conductivity. It is 73.3 in the plane of a and b, and 73.4 along c.", "Carriers, in r²SCAN: a plasma energy of 0.42 eV, 0.03 states per eV per atom at the Fermi level, and a root mean square speed of 0.27 × 10⁶ m/s. The plasma energy is a root mean square over directions. It is 0.416 in the plane of a and b, and 0.415 along c.", "Scattering: λ = 0.03, and λ_tr = 0.02 with each collision counted by how much it turns the current. Half of λ_tr comes from phonons under 12.2 meV. The lifetime, by Drude's formula, is 386 fs.", "In μΩ cm, the resistivity is 1207 λ_tr over the square of the plasma energy in eV, times 0.98 for how fully 300 K excites the phonons, and times 0.45 for the rest: the current favours the states that scatter least, and the bands change within kT of the Fermi level. With only the temperature and the phonons' excitation changed, as in Ziman's formula, it rises by 0.349% per K at 300 K, and falls to 14.3 μΩ cm at 77 K, where that formula errs high. Half of the resistivity at 77 K comes from phonons under 4.3 meV.", "The mean free path, weighted by the current, is 86.6 nm. A square wire 8 nm wide along c, the best of three directions at right angles, would have 694 μΩ cm, if its walls scatter every electron diffusely. Wires in other directions may differ: in our two tests on cubic metals, they gave up to 7% more in NiAl, and about twice as much in ReO₃.", "By Drude's formula, the resistivity is scaled from the plasma energy on the Fermi surface's mesh to the converged one. The mean free path isn't scaled, and its change with the mesh isn't given. With an eighth of the points on the mesh for the Fermi surface, the resistivity comes out 11% lower, and changes by up to 11% along single directions, and the wire's differs by 1%. The density of states on the mesh for the Fermi surface is 13% above the converged one, so λ is probably about as much too high. The figure that is given for the states at the Fermi level is the converged one, and not the mesh's. These numbers are from the run at 19, 37 and 111 Å. At q = (0.5, 0, 0.5) in the reciprocal axes of the cell that is given, where a distortion would double the primitive cell, the phonons are merely interpolated, so an instability there could be missed. Correcting the interpolated phonons on a finer mesh of k-points moves λ by an estimated 21%, so it is rougher than usual.", "The remaining notes are on the crystal's structure and ground state.", "The ground state's bands, in r²SCAN+rVV10, touch or overlap only slightly, and that functional can close a real gap.", "Spin–orbit coupling takes the ground state's density of states at the Fermi level from 0.03 to 0.09 per eV per atom."]}, "run_times": {"this_property": ["r²SCAN single point (8 atoms, 32 k-points): 8 s on 4 vCPUs (Intel Xeon).", "r²SCAN relaxation (8 atoms, 147 k-points, 5 steps): 27 s on 4 vCPUs (Intel Xeon).", "r²SCAN relaxation (8 atoms, 392 k-points, 2 steps): 18 s on 16 vCPUs (Intel Xeon).", "r²SCAN DFPT electron–phonon coupling with its ground state, Boltzmann resistivity and Eliashberg equations, stopped early after an imaginary phonon (8 atoms, 243 k-points, 9-point q-mesh): 57 min on 60 vCPUs (Intel Xeon).", "r²SCAN DFPT electron–phonon coupling with its ground state, Boltzmann resistivity and Eliashberg equations (8 atoms, 128 k-points, 16-point q-mesh, 3,456-point fine k- and q-mesh): 38 min on 60 vCPUs (Intel Xeon).", "Together these used 95 vCPU-hours."]}}